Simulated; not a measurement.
{"formula": "Fe3Ni4Pt4", "space_group": "Immm", "property": "orbital make-up of the electronic states", "method": {"name": "r²SCAN, with Löwdin's projections of the states", "program": "our DFT code", "known_error": "In our tests on 61 crystals, our DFT code and VASP agreed within 0.05 eV on a centre and 1 point on a share nine times in ten, but another choice of orbitals often changes a share by 10 to 60% of itself, and typically moves a centre by 0.1 eV, or by 0.3 for an early metal's d and 0.7 for a metal's p."}, "notes": ["Our DFT code projects the states on free atoms' orbitals, made orthogonal by Löwdin's method, and our own script averages over energy, so counts and shares are approximate.", "A shell's centre is the mean energy of the middle 80% of its filled states, over all its element's atoms, and its marks are the means around their 10% and 90% points. Its count includes its share of the bonds, so a formally empty shell has one too.", "Energies are from the Fermi level, and states are counted down to −12 eV. A shell may have gaps between its marks, so its centre is a mean and needn't be a level. Weight in a distant band can pull a mark far out, and the centre too.", "Densities of states are of both spins, and are converged to about 5%, except beside narrow peaks and in dips. Those at the Fermi level are averaged over about 0.1 eV, so beside a steep edge they take in its tail.", "The rest of the states lies in shells that aren't named, such as most elements' outer s, or in no orbital, as between the atoms. Most metals' empty p shells aren't projected on, so their neighbours' counts and shares take in part of that weight.", "These states are calculated without spin–orbit coupling, which would split Pt 5d.", "The remaining notes are on the crystal's structure and ground state.", "r²SCAN puts the magnetic metals Cr, Fe and Co too low in energy beside many of their compounds, so one that has been made can seem unstable, most of all where that element is among its competing phases.", "r²SCAN can give a metal moments that are too large, or that the real one lacks, and can choose the wrong order."], "structure": {"cell": {"a": 2.697, "b": 3.549, "c": 29.612}, "sites": [["Fe", "2a", 0, 0, 0], ["Fe", "4i", 0, 0, 0.3643], ["Ni", "4i", 0, 0, 0.0954], ["Ni", "4i", 0, 0, 0.2697], ["Pt", "4i", 0, 0, 0.1834], ["Pt", "4i", 0, 0, 0.4519]], "relaxed_in": "r²SCAN", "starting_structure": "a calculated one from the Alexandria database"}, "values": {"filled_shells": {"Fe 3d": {"electrons_per_atom": 6.5, "centre_eV": -3.53, "lower_mark_eV": -5.7, "upper_mark_eV": -1.1}, "Ni 3d": {"electrons_per_atom": 8.8, "centre_eV": -2.09, "lower_mark_eV": -4.3, "upper_mark_eV": -0.7}, "Pt 5d": {"electrons_per_atom": 9.1, "centre_eV": -3.85, "lower_mark_eV": -6.0, "upper_mark_eV": -1.2}}, "states_at_the_fermi_level_per_eV_per_atom": 0.74, "mean_states_per_eV_per_atom_in_ranges_from_the_fermi_level": {"−1.5 to 0 eV": 1.33, "−0.3 to 0 eV": 0.68, "0 to 0.3 eV": 0.81, "0 to 1.5 eV": 0.83}, "shares_at_the_fermi_level_percent": {"Ni 3d": 50, "Fe 3d": 22, "Pt 5d": 15, "the rest": 14}, "states_at_the_fermi_level_per_eV_per_atom_of_its_element": {"Fe 3d": 0.59, "Ni 3d": 1.01, "Pt 5d": 0.31}}, "ground_state": {"method": "r²SCAN", "program": "our DFT code", "energy_above_hull_meV_per_atom": 55, "magnetic_order": "ferromagnetic"}, "notes_on_the_results": {"notes": ["Within 1.5 eV of the Fermi level the density of states, per eV and atom and averaged over about 0.1 eV, is highest (2.16) at −1.05 eV. Within 1.5 eV of the Fermi level it is lowest (0.57) at +0.75 eV."]}, "run_times": {"this_property": ["Our DFT code, r²SCAN single point with density of states (11 atoms, 13×13×13 k-mesh, 24×24×24 k-mesh for the density of states, spin-polarised): 7.8 min on 16 vCPUs (AMD EPYC)."]}}